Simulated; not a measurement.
{"formula": "Ca2ThNpN4", "space_group": "P2/m", "property": "band gap", "method": {"name": "HSE06, without phonons or spin–orbit coupling", "program": "dft", "known_error": "We have no test on such magnets, and in our tests on four magnetic dioxides of actinides HSE06 missed the measured gap by 0.3 eV on average."}, "notes": ["Whether the gap is direct is judged in the zone of the magnetic cell, which is twice as large as the crystal's primitive cell and folds its bands.", "Spin–orbit coupling, which is left out, splits the 5f bands of neptunium, and may change this gap markedly.", "HSE06 with spin–orbit coupling isn't set up here for magnets.", "The remaining notes are on the crystal's structure and ground state.", "A partly filled 5f shell has several states in r²SCAN, and a calculation can end in one that is up to 0.1 eV per atom above the lowest, with another gap and another ranking of the magnetic orders.", "The ground state's moments on neptunium are the spins alone, without the orbital moments that spin–orbit coupling brings. The real moments on neptunium, and their order, may be quite different, or they may vanish.", "r²SCAN puts the filled 5f levels of neptunium too high and the empty ones too low, so the real gap may be much wider than r²SCAN's. Spin–orbit coupling, which is left out, splits the 5f bands of neptunium, and may change the band gap markedly.", "r²SCAN can choose the wrong magnetic order, or give one to a crystal that really has none."], "caution": "The crystal's structure or ground state is in some doubt; see the notes after the results.", "values": {"band_gap_eV": 1.17, "gap_type": "direct", "least_direct_gap_eV": 1.17, "band_gap_with_spin_orbit_eV": null}, "structure": {"cell": {"a": 6.112, "b": 3.598, "c": 6.222, "beta": 109.9}, "sites": [["Ca", "1a", 0, 0, 0], ["Ca", "1f", 0, 0.5, 0.5], ["Th", "1e", 0.5, 0.5, 0], ["Np", "1g", 0.5, 0, 0.5], ["N", "2m", 0.2769, 0, 0.7515], ["N", "2n", 0.2789, 0.5, 0.2677]], "relaxed_in": "r²SCAN", "starting_structure": "a calculated one from the Alexandria database"}, "ground_state": {"method": "r²SCAN", "program": "dft", "energy_above_hull_meV_per_atom": 26, "band_gap_eV": 0.31, "magnetic_order": "antiferromagnetic", "kind_of_order_is_decided_in_this_method": false}, "notes_on_the_results": {"notes": ["The remaining notes are on the crystal's structure and ground state.", "The magnetic order is undecided, since the lowest states are too close to rank with confidence.", "The gap depends on the order: in r²SCAN and on the same k-points, another state, with a net moment of 3.0 μB per formula unit, has a gap that is 0.15 eV narrower."]}, "run_times": {"this_property": ["HSE06 single point with band energies, 2 runs (16 atoms, 30 k-points, bands at 7 k-points, spin-polarised): 14 to 17 min each on 16 vCPUs (Intel Xeon).", "PBEsol+U single point, 2 runs (16 atoms, 8 k-points, spin-polarised): 16 to 50 s each on 4 vCPUs (Intel Xeon).", "PBEsol+U search for the lowest filling of the orbitals (16 atoms, 8 k-points, spin-polarised, light settings): 3.2 min on 4 vCPUs (Intel Xeon).", "Together these used 8.5 vCPU-hours."]}}